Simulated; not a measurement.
{"formula": "CuSiO3·H2O", "space_group": "R-3", "property": "the elastic constants, and the bulk, shear and Young's moduli", "method": {"name": "small strains, starting from the crystal as relaxed in PBE", "program": "our DFT code", "run_in": "PBE", "as_run": ["Our DFT code strained the relaxed crystal, in PBE."], "in_general": "The cell is strained slightly along each independent direction, its atoms are relaxed, and the elastic constants are read from the stresses, in the ground state's own method and magnetic order. The moduli are Hill's means for a dense polycrystal at 0 K. They say how a perfect crystal gives at first, and nothing of when it yields or breaks. Our DFT code, VASP or ABINIT gives the forces and stresses, and our own scripts fit the constants to them. Outside our DFT code they also relax the atoms, and they correct VASP's stress for its cutoff."}, "notes": ["Our DFT code strained the relaxed crystal, in PBE."], "structure": {"cell": {"a": 14.767, "c": 7.849}, "sites": [["Cu", "18f", 0.0046, 0.4065, 0.4351], ["H", "18f", 0.0269, 0.1493, 0.9607], ["H", "18f", 0.0591, 0.8894, 0.1915], ["Si", "18f", 0.0412, 0.8242, 0.5419], ["O", "18f", 0.0181, 0.7187, 0.4368], ["O", "18f", 0.0454, 0.8671, 0.0719], ["O", "18f", 0.0652, 0.5589, 0.3823], ["O", "18f", 0.0718, 0.1805, 0.4177]], "relaxed_in": "PBE", "starting_structure": "a measured one from the Crystallography Open Database"}, "values": {"bulk_modulus_in_GPa": 88, "shear_modulus_in_GPa": 39, "Young's_modulus_in_GPa": 101}, "notes_on_the_results": {"notes": ["Elastic constants in GPa (atoms relaxed under strains of about 1%, x along a and y in the plane of a and b): C₁₁ = 141, C₁₂ = 64.7, C₁₃ = 56.1, C₃₃ = 155, C₄₄ = 38.4, C₁₄ = 9.3, C₁₅ = 5.0.", "A polycrystal, by Hill's mean: bulk modulus 87.8 GPa, shear modulus 38.8 GPa, Young's modulus 101 GPa, Poisson's ratio 0.31."]}, "run_times": {"this_calculation": ["Our DFT code, PBE relaxation in a fixed cell for the elastic constants, 5 runs (96 atoms, 54 k-points, spin-polarised): from 69 s (1 step) to 8.3 min (6 steps) on 16 vCPUs, summing to 18 min.", "Our DFT code, PBE single point for the elastic constants (96 atoms, 54 k-points, spin-polarised): 44 s on 16 vCPUs (Intel Xeon).", "Together these used 5.1 vCPU-hours."]}}